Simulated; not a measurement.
{"formula": "MgFeV(P2O7)2", "space_group": "P1", "property": "magnetic ground state among collinear orders", "method": {"name": "r²SCAN+U (U = 2.5 eV on Fe and 1 eV on V)", "program": "dft", "known_error": "On oxides and halides with a U in our tests, it told rightly whether a magnet has a net moment or is an antiferromagnet in 158 of 184, missed measured ordered moments by 0.3 μB on average, and gave an order to 10 of 11 that really have none. Its competing phases and elements may have used any of our builds. Put on one zero, their energies agreed within 0.13 meV per atom in nine of ten, but about one magnetic run in fifty ended in another state."}, "notes": ["The moments are spins alone, and a site's is that within a sphere whose radius is about 0.4 of its atom's shortest bond.", "A label such as O1 counts that element's sites, in the structure's order.", "In our tests on oxides, the gap in r²SCAN with a U missed measured ones by 0.5 eV on average, and was about as often too wide as too narrow."], "caution": "Some of these results are doubtful; see the notes after them.", "values": {"magnetic_order": "ferrimagnetic", "kind_of_order_is_decided_in_this_method": true, "net_moment_μB_per_formula_unit": 3.0, "magnetisation_T": 0.13, "site_moments_μB": {"Fe": 3.98, "V": -1.52, "O1": 0.05, "O2": 0.06, "O5": 0.11, "O6": 0.04, "O9": 0.09, "O11": 0.06}, "list_of_orders": [{"order": "the ground state's order (spins opposed in none of the Fe–Fe pairs at 4.85 Å, all of the Fe–V pairs at 5.14 Å, all at 5.34 Å and all at 5.39 Å)", "energy_meV_per_magnetic_atom": -3.5}, {"order": "spins opposed in all of the Fe–Fe pairs at 4.85 Å, none of the Fe–V pairs at 5.14 Å, all at 5.34 Å and none at 5.39 Å", "energy_meV_per_magnetic_atom": -2.5}, {"order": "spins opposed in all of the Fe–Fe pairs at 4.85 Å, none of the Fe–V pairs at 5.14 Å, all at 5.34 Å and all at 5.39 Å", "energy_meV_per_magnetic_atom": -2.5}, {"order": "parallel spins", "energy_meV_per_magnetic_atom": 0}]}, "structure": {"cell": {"a": 4.85, "b": 6.879, "c": 8.244, "alpha": 89.57, "beta": 90.91, "gamma": 70.82}, "sites": [["Mg", "1a", -0.0489, 0.1697, 0.0468], ["Fe", "1a", 0.3703, 0.726, 0.188], ["V", "1a", 0.9265, 0.195, 0.665], ["P", "1a", 0.3406, 0.3769, 0.4537], ["P", "1a", 0.5296, 0.957, 0.8572], ["P", "1a", 0.7552, 0.9809, 0.3599], ["P", "1a", 0.9248, 0.5563, 0.9558], ["O", "1a", -0.0203, 0.9727, 0.2264], ["O", "1a", 0.1637, 0.636, 1.0095], ["O", "1a", 0.0674, 0.3252, 0.4895], ["O", "1a", 0.3243, 0.0081, 0.7143], ["O", "1a", 0.2655, 0.573, 0.3536], ["O", "1a", 0.3776, 0.9722, 0.0211], ["O", "1a", 0.5231, 0.2064, 0.3255], ["O", "1a", 0.5291, 0.3707, 0.603], ["O", "1a", 0.6037, 0.8248, 0.3328], ["O", "1a", 0.7129, 0.7198, 0.8347], ["O", "1a", 0.7482, 0.5075, 0.0959], ["O", "1a", 0.7466, 0.0777, 0.8639], ["O", "1a", 0.8779, 0.9727, 0.5284], ["O", "1a", 1.0294, 0.3555, 0.8627]], "relaxed_in": "r²SCAN+U (U = 2.5 eV on Fe and 1 eV on V)", "starting_structure": "a calculated one from the Materials Project"}, "ground_state": {"method": "r²SCAN+U", "program": "dft", "energy_above_hull_meV_per_atom": 27}, "notes_on_the_results": {"notes": ["By their coarse meshes of k-points, the list's energies can be several meV off.", "The crystal's relaxation moved far from the starting structure.", "Spins are parallel out to 4.85 Å, and opposed in all of the Fe–V pairs at 5.14 Å and in all at 5.34 Å.", "This is the lowest state found from 22 collinear starts. The list's distances and energies, per Fe or V atom, are from rougher runs with fewer k-points, on the structure relaxed from parallel spins. With the full k-points, and relaxed only where that promised a gain, this state lies 3.5 meV per Fe or V atom below parallel spins. Relaxing this order promised next to no gain, so its structure is the one to which the parallel start relaxed. The list leaves out further states, from −2.3 up.", "The electrons with a U may settle in several states, and this is the lowest that a search found in this cell."]}}